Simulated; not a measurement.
{"formula": "Y6AlS4", "space_group": "Cmcm", "property": "band gap", "method": {"name": "HSE06, without phonons or spin–orbit coupling", "program": "dft", "known_error": "In our tests HSE06 closed several narrow gaps, of up to 0.3 eV, and an optical one of 0.75 eV. A zero can also be false where the real crystal has a lower symmetry."}, "notes": ["The calculation keeps the crystal's symmetry, so it could miss a gap that needs orbitals or charges to order, or atoms to pair."], "structure": {"cell": {"a": 3.914, "b": 13.043, "c": 20.006}, "sites": [["Y", "4a", 0, 0, 0], ["Y", "4c", 0, 0.1576, 0.25], ["Y", "8f", 0, 0.2716, 0.5861], ["Y", "8f", 0, 0.4555, 0.1613], ["Al", "4c", 0, 0.8332, 0.25], ["S", "8f", 0, 0.0912, 0.1219], ["S", "8f", 0, 0.3617, 0.0391]], "relaxed_in": "r²SCAN", "starting_structure": "a calculated one from the Alexandria database"}, "values": {"band_gap_eV": 0.0}, "ground_state": {"method": "r²SCAN", "program": "dft", "energy_above_hull_meV_per_atom": 0, "band_gap_eV": 0.0, "magnetic_order": "none"}, "run_times": {"this_property": ["HSE06 single point with band energies (22 atoms, 40 k-points, bands at 11 k-points): 48 s on 32 vCPUs (Intel Xeon)."]}}